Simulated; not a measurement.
{"formula": "CsTlCo2Br8", "space_group": "P-1", "property": "magnetic ordering temperature, exchange couplings and magnons", "method": {"name": "r²SCAN+U+rVV10 (U = 2.3 eV on Co) fit to collinear orders' energies, with a classical Monte Carlo", "program": "The DFT code and UppASD 6.0.2", "known_error": "On oxides and fluorides with a U it was mostly too low, and came within a quarter of the measured ordering temperature for 7 of 9 in our first test but only 1 of 11 in a second, where it gave 0.1 to 2 times the measured one, and it was far too high for a ferromagnetic iodide."}, "notes": ["These values belong to the calculated collinear order, which may well not be the real one, and another order would have others.", "The couplings are from the energies of collinear orders, with the relaxed crystal held. 19 runs were made, in cells of up to 48 atoms. The k-meshes have 6 to 12 points.", "The Curie–Weiss temperature is much rougher than an ordering temperature, and can have the wrong sign where couplings compete.", "With the same couplings, quantum spins S would have mean-field and Curie–Weiss temperatures (S + 1)/S times as large as these classical ones.", "With a U the couplings and magnons may still be too strong. Classical spins order too low, which can hide that in the temperature.", "The values leave out spin–orbit coupling.", "The remaining notes are on the crystal's structure and ground state.", "In our tests on five chlorides and bromides, the gap in r²SCAN with a U was up to 1.5 eV too narrow.", "r²SCAN+U+rVV10 can choose the wrong magnetic order, or give one to a crystal that really has none.", "With a U, an order of the d orbitals can distort a crystal far more than it really does."], "caution": "Some of these results are doubtful; see the notes after them.", "values": {"neel_temperature_K": null}, "structure": {"cell": {"a": 6.858, "b": 6.975, "c": 10.481, "alpha": 71.64, "beta": 70.93, "gamma": 61.22}, "sites": [["Cs", "1a", 0, 0, 0], ["Tl", "1h", 0.5, 0.5, 0.5], ["Co", "2i", 0.2647, 0.2526, 0.23], ["Br", "2i", 0.0457, 0.437, 0.6919], ["Br", "2i", 0.1849, 0.9411, 0.3134], ["Br", "2i", 0.3324, 0.3376, 0.9921], ["Br", "2i", 0.4235, 0.837, 0.6839]], "relaxed_in": "r²SCAN+U+rVV10 (U = 2.3 eV on Co)", "starting_structure": "a calculated one from the Alexandria database"}, "ground_state": {"method": "r²SCAN+U+rVV10", "program": "dft", "energy_above_hull_meV_per_atom": 160, "magnetic_order": "antiferromagnetic"}, "notes_on_the_results": {"notes": ["The fit is too poor for any of the figures below to be given as a value. Such a misfit comes from couplings of more than two spins, from orbitals that are filled differently in different orders, or from longer couplings than could be fitted.", "They are fitted to E = −Σ J e·e over pairs of unit vectors, so a positive J favours parallel spins. There are 7 couplings, out to 6.9 Å, which take in those of longer bonds. Of the couplings, 4 are too small to tell from none, and taken as none. The fit misses the energies by 2.6 meV per spin, where those energies span 12 meV per spin. The spins are Co 4.0 μB, by the orders' net moments.", "The chief couplings in meV, each with the first atom's number of such neighbours and how their spins lie: Co–Co −2.64 (1 at 5.97 Å, parallel), −2.93 (1 at 6.58 Å, opposed), −2.15 (2 at 6.86 Å, opposed).", "All of one atom's couplings add up to: Co +4.60 meV. In such a sum each counts as positive where it favours this order. In the model, parallel spins lie 7.2 meV per spin above this order, with the structure held.", "Cooled in UppASD, the model ends in a spiral or canted state, 2.6 meV per spin below this order. That gain is 53.4% of the cooled state's energy. In that state the Co–Co pairs at 5.97 Å that are parallel in this order have a mean cosine of −1.00. The gain is under twice what the fit misses its own energies by, so it doesn't show which state is really lower.", "In a classical Monte Carlo (UppASD) the cooled state orders at 16 K, against 38 K in mean field. That state isn't the collinear order that was calculated. In one direction its order has next to no stiffness, since its layers or chains are hardly coupled or since couplings cancel, and a lone layer or chain of such spins never quite orders. So the Monte Carlo's figure is only an estimate: the temperature at which the order spreads across the finite sample that was simulated, or across one of its layers. Whether and where the real crystal orders would depend on its anisotropy and on quantum fluctuations, which are left out. The Curie–Weiss temperature is −38 K for these classical spins.", "The remaining notes are on the crystal's structure and ground state.", "The crystal's relaxation began in space group R-3 with 12 atoms in the primitive cell, and didn't keep that symmetry."]}, "run_times": {"this_property": ["r²SCAN+U+rVV10 single point, 19 runs (spin-polarised): from 12 s (48 atoms, 6 k-points) to 70 s (48 atoms, 8 k-points) on 16 vCPUs, summing to 10 min.", "UppASD, classical Heisenberg Monte Carlo temperature scan with the model's ground state (4 spins and 8 couplings per cell, supercells of some thousands of spins): 2.1 min on 16 vCPUs (AMD EPYC).", "Together these used 3.3 vCPU-hours."]}}